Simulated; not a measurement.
{"series": "Ions by the loss of NMe3 from MCl2(NMe3), in the gas", "what_changes": "the central atom, M", "about": "These values are gathered from the members' own records, and the series may have further members that aren't given here. A pair of members is compared in the methods that have both. The methods disagree on it if two put it in opposite orders, each by more than any stated margin, and it's otherwise too close to tell if one is within that margin. Signs are counted likewise. A percentage is null where the mean size is within the margin. Agreement between methods doesn't show that they're right.", "quantities": [{"quantity": "the threshold at 0 K of dissociative ionisation, in eV", "methods_and_checks": ["A threshold is the least energy that an electron has to bring for the parts at rest, with no barrier or resonance calculated, and a negative one means that the step gives out energy. Single points in PySCF, in a triple-zeta basis with diffuse functions (quadruple zeta for CCSD(T)), on ωB97X-D3(BJ) structures, with a shared spin–orbit shift and, unless the value is vertical, zero-point energy. A member may never have been made. Each ion has the lowest form that any start reached. Other isomers weren't searched for, and may lie lower. The check that follows covers only the members that are marked as within it. On 16 measured thresholds of dissociative ionisation (of halomethanes, three hydrides and three carbonyls), ωB97M-V is off by a mean of 0.25 eV (2.1%), which passes the limit of 3% that was set beforehand, as do its trends."], "members": [{"member": "e⁻ + CoCl2(NMe3) → CoCl2⁺ + NMe3 + 2 e⁻", "ωB97M-V": 12.12, "PBE0-D3(BJ)": 11.69, "r²SCAN-D4": 11.29, "B2GP-PLYP-D3(BJ)": 11.99}, {"member": "e⁻ + NiCl2(NMe3) → NiCl2⁺ + NMe3 + 2 e⁻", "note": "The methods disagree on the spin of NiCl2⁺: in CCSD(T) the quartet, at the neutral's structure, is 0.12 eV below the relaxed doublet that is given, in electronic energy. The methods disagree on the spin of NiCl2⁺: the quartet is lower in PBE0-D3(BJ) and r²SCAN-D4, by up to 0.57 eV. The relaxed NiCl2⁺ is taken as the doublet in every method. In ωB97M-V, NiCl2⁺ is a mixture of spins (⟨S²⟩ is 1.50, against 0.75 for a pure doublet), and no energy is corrected for that.", "ωB97M-V": 12.77, "PBE0-D3(BJ)": 12.62, "r²SCAN-D4": 12.71, "B2GP-PLYP-D3(BJ)": 12.92}, {"member": "e⁻ + ZnCl2(NMe3) → ZnCl2⁺ + NMe3 + 2 e⁻", "ωB97M-V": 12.8, "PBE0-D3(BJ)": 12.49, "r²SCAN-D4": 12.34, "B2GP-PLYP-D3(BJ)": 12.83}, {"member": "e⁻ + BCl2(NMe3) → BCl2⁺ + NMe3 + 2 e⁻", "ωB97M-V": 8.63, "PBE0-D3(BJ)": 8.91, "r²SCAN-D4": 8.89, "B2GP-PLYP-D3(BJ)": 8.75, "CCSD(T)": 8.86}, {"member": "e⁻ + AlCl2(NMe3) → AlCl2⁺ + NMe3 + 2 e⁻", "ωB97M-V": 9.1, "PBE0-D3(BJ)": 9.35, "r²SCAN-D4": 9.37, "B2GP-PLYP-D3(BJ)": 9.25, "CCSD(T)": 9.3}, {"member": "e⁻ + GaCl2(NMe3) → GaCl2⁺ + NMe3 + 2 e⁻", "ωB97M-V": 9.33, "PBE0-D3(BJ)": 9.37, "r²SCAN-D4": 9.51, "B2GP-PLYP-D3(BJ)": 9.4, "CCSD(T)": 9.44}, {"member": "e⁻ + InCl2(NMe3) → InCl2⁺ + NMe3 + 2 e⁻", "ωB97M-V": 9.25, "PBE0-D3(BJ)": 9.24, "r²SCAN-D4": 9.38, "B2GP-PLYP-D3(BJ)": 9.34, "CCSD(T)": 9.34}, {"member": "e⁻ + SiCl2(NMe3) → SiCl2⁺ + NMe3 + 2 e⁻", "ωB97M-V": 10.78, "PBE0-D3(BJ)": 10.67, "r²SCAN-D4": 10.51, "B2GP-PLYP-D3(BJ)": 10.72, "CCSD(T)": 10.84}, {"member": "e⁻ + GeCl2(NMe3) → GeCl2⁺ + NMe3 + 2 e⁻", "ωB97M-V": 11.27, "PBE0-D3(BJ)": 11.19, "r²SCAN-D4": 11.16, "B2GP-PLYP-D3(BJ)": 11.32, "CCSD(T)": 11.38}, {"member": "e⁻ + SnCl2(NMe3) → SnCl2⁺ + NMe3 + 2 e⁻", "ωB97M-V": 11.1, "PBE0-D3(BJ)": 10.99, "r²SCAN-D4": 10.98, "B2GP-PLYP-D3(BJ)": 11.21, "CCSD(T)": 11.23}], "agreement": {"margin": 0.05, "all methods": {"on_each_member's_sign": {"agree": 10, "disagree": 0}, "on_each_pair's_order": {"agree": 42, "disagree": 1, "too_close_to_tell": 2}}, "PBE0-D3(BJ) against ωB97M-V": {"on_each_member's_sign": {"agree": 10, "disagree": 0}, "on_each_pair's_order": {"agree": 42, "disagree": 1, "too_close_to_tell": 2}, "mean_difference": -0.063, "mean_absolute_difference_as_percent_of_the_mean_size": 1.7, "mean_absolute_difference_in_changes_between_members_as_percent_of_their_mean_size": 13.8}, "r²SCAN-D4 against ωB97M-V": {"on_each_member's_sign": {"agree": 10, "disagree": 0}, "on_each_pair's_order": {"agree": 43, "disagree": 0, "too_close_to_tell": 2}, "mean_difference": -0.101, "mean_absolute_difference_as_percent_of_the_mean_size": 2.5, "mean_absolute_difference_in_changes_between_members_as_percent_of_their_mean_size": 21.5}, "B2GP-PLYP-D3(BJ) against ωB97M-V": {"on_each_member's_sign": {"agree": 10, "disagree": 0}, "on_each_pair's_order": {"agree": 44, "disagree": 0, "too_close_to_tell": 1}, "mean_difference": 0.058, "mean_absolute_difference_as_percent_of_the_mean_size": 0.9, "mean_absolute_difference_in_changes_between_members_as_percent_of_their_mean_size": 5.5}, "CCSD(T) against ωB97M-V": {"on_each_member's_sign": {"agree": 7, "disagree": 0}, "on_each_pair's_order": {"agree": 20, "disagree": 0, "too_close_to_tell": 1}, "mean_difference": 0.133, "mean_absolute_difference_as_percent_of_the_mean_size": 1.3, "mean_absolute_difference_in_changes_between_members_as_percent_of_their_mean_size": 5.6}}}, {"quantity": "the threshold at 0 K of dissociative attachment, with the electron on what remains, in eV", "methods_and_checks": ["A threshold is the least energy that an electron has to bring for the parts at rest, with no barrier or resonance calculated, and a negative one means that the step gives out energy. Single points in PySCF, in a triple-zeta basis with diffuse functions (quadruple zeta for CCSD(T)), on ωB97X-D3(BJ) structures, with a shared spin–orbit shift and, unless the value is vertical, zero-point energy. A member may never have been made. Each ion has the lowest form that any start reached. Other isomers weren't searched for, and may lie lower. Thresholds of attachment aren't checked against measurements."], "members": [{"member": "e⁻ + CoCl2(NMe3) → CoCl2⁻ + NMe3", "note": "In the reference determinant of B2GP-PLYP-D3(BJ), CoCl2⁻ is a mixture of spins (⟨S²⟩ is 2.17, against 2.00 for a pure triplet), which makes B2GP-PLYP-D3(BJ) less sure.", "ωB97M-V": -1.23, "PBE0-D3(BJ)": -1.12, "r²SCAN-D4": -1.2, "B2GP-PLYP-D3(BJ)": -1.32}, {"member": "e⁻ + NiCl2(NMe3) → NiCl2⁻ + NMe3", "ωB97M-V": -1.57, "PBE0-D3(BJ)": -1.47, "r²SCAN-D4": -1.27, "B2GP-PLYP-D3(BJ)": -1.95}, {"member": "e⁻ + ZnCl2(NMe3) → ZnCl2⁻ + NMe3", "ωB97M-V": -0.03, "PBE0-D3(BJ)": -0.09, "r²SCAN-D4": -0.11, "B2GP-PLYP-D3(BJ)": 0.05}, {"member": "e⁻ + BCl2(NMe3) → BCl2⁻ + NMe3", "ωB97M-V": 0.0, "PBE0-D3(BJ)": 0.3, "r²SCAN-D4": 0.32, "B2GP-PLYP-D3(BJ)": 0.22, "CCSD(T)": 0.09}, {"member": "e⁻ + AlCl2(NMe3) → AlCl2⁻ + NMe3", "ωB97M-V": -1.06, "PBE0-D3(BJ)": -0.81, "r²SCAN-D4": -0.67, "B2GP-PLYP-D3(BJ)": -0.81, "CCSD(T)": -0.87}, {"member": "e⁻ + GaCl2(NMe3) → GaCl2⁻ + NMe3", "ωB97M-V": -1.9, "PBE0-D3(BJ)": -1.79, "r²SCAN-D4": -1.7, "B2GP-PLYP-D3(BJ)": -1.74, "CCSD(T)": -1.78}, {"member": "e⁻ + InCl2(NMe3) → InCl2⁻ + NMe3", "ωB97M-V": -2.15, "PBE0-D3(BJ)": -2.11, "r²SCAN-D4": -2.05, "B2GP-PLYP-D3(BJ)": -2.14, "CCSD(T)": -2.14}, {"member": "e⁻ + SiCl2(NMe3) → SiCl2⁻ + NMe3", "ωB97M-V": 0.08, "PBE0-D3(BJ)": -0.09, "r²SCAN-D4": -0.16, "B2GP-PLYP-D3(BJ)": 0.05, "CCSD(T)": 0.05}, {"member": "e⁻ + GeCl2(NMe3) → GeCl2⁻ + NMe3", "ωB97M-V": -0.28, "PBE0-D3(BJ)": -0.32, "r²SCAN-D4": -0.35, "B2GP-PLYP-D3(BJ)": -0.18, "CCSD(T)": -0.21}, {"member": "e⁻ + SnCl2(NMe3) → SnCl2⁻ + NMe3", "ωB97M-V": -0.44, "PBE0-D3(BJ)": -0.47, "r²SCAN-D4": -0.5, "B2GP-PLYP-D3(BJ)": -0.33, "CCSD(T)": -0.35}], "agreement": {"margin": 0.05, "all methods": {"on_each_member's_sign": {"agree": 7, "disagree": 1, "too_close_to_tell": 2}, "on_each_pair's_order": {"agree": 41, "disagree": 2, "too_close_to_tell": 2}}, "PBE0-D3(BJ) against ωB97M-V": {"on_each_member's_sign": {"agree": 7, "disagree": 1, "too_close_to_tell": 2}, "on_each_pair's_order": {"agree": 42, "disagree": 1, "too_close_to_tell": 2}, "mean_difference": 0.061, "mean_absolute_difference_as_percent_of_the_mean_size": 13.8, "mean_absolute_difference_in_changes_between_members_as_percent_of_their_mean_size": 17.1}, "r²SCAN-D4 against ωB97M-V": {"on_each_member's_sign": {"agree": 7, "disagree": 1, "too_close_to_tell": 2}, "on_each_pair's_order": {"agree": 42, "disagree": 1, "too_close_to_tell": 2}, "mean_difference": 0.089, "mean_absolute_difference_as_percent_of_the_mean_size": 20.5, "mean_absolute_difference_in_changes_between_members_as_percent_of_their_mean_size": 25.1}, "B2GP-PLYP-D3(BJ) against ωB97M-V": {"on_each_member's_sign": {"agree": 7, "disagree": 0, "too_close_to_tell": 3}, "on_each_pair's_order": {"agree": 41, "disagree": 2, "too_close_to_tell": 2}, "mean_difference": 0.043, "mean_absolute_difference_as_percent_of_the_mean_size": 16.4, "mean_absolute_difference_in_changes_between_members_as_percent_of_their_mean_size": 20.5}, "CCSD(T) against ωB97M-V": {"on_each_member's_sign": {"agree": 5, "disagree": 0, "too_close_to_tell": 2}, "on_each_pair's_order": {"agree": 20, "disagree": 0, "too_close_to_tell": 1}, "mean_difference": 0.0771, "mean_absolute_difference_as_percent_of_the_mean_size": 10.2, "mean_absolute_difference_in_changes_between_members_as_percent_of_their_mean_size": 8.0}}}]}